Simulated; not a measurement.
{"formula": "YbIrSi", "space_group": "Pnma", "property": "electric field gradients and quadrupole couplings", "method": {"name": "r²SCAN", "program": "dft", "known_error": "These runs use the DFT code's usual PAW data, as the ground state did."}, "notes": ["The gradients are for atoms at rest. Vzz is the tensor's principal value of largest size. A coupling is the size of eQVzz/h, for the isotope's tabulated quadrupole moment Q (Stone, IAEA, INDC(NDS)-0833, 2021).", "Spin–orbit coupling is left out, which can move the gradients at and beside Yb and Ir. In our tests it moved some heavy elements' by next to nothing, and Bi's in Bi₂Se₃ by over half.", "The gradients are those of the magnetic state, whose order, uneven filling of the orbitals or slight distortion can give a site a gradient or an asymmetry that the structure's symmetry forbids. Where it makes a site's atoms differ, the largest is given. An NQR line leaves out the hyperfine field of that order, which would split it.", "The remaining notes are on the crystal's structure and ground state.", "r²SCAN binds trivalent Yb too weakly, by about 0.6 eV for each Yb atom beyond its usual error, and divalent YbCl₂ by 0.4, in our tests against measurement. It also puts Yb's filled 4f levels too high, which narrows the gap of a compound of divalent Yb or closes it."], "caution": "Some of these results are doubtful; see the notes after them.", "values": {"sites": {"Yb": {"Vzz_1e21_V_per_m2": null}, "Ir": {"Vzz_1e21_V_per_m2": -8.75, "asymmetry": 0.84, "Vzz_axis": "along c", "isotope": "191Ir", "quadrupole_coupling_size_MHz": 173, "highest_NQR_line_MHz": 95.9}, "Si": {"Vzz_1e21_V_per_m2": 2.26, "asymmetry": 0.11}}}, "structure": {"cell": {"a": 6.93, "b": 4.216, "c": 7.165}, "sites": [["Yb", "4c", 0.0009, 0.25, 0.1798], ["Ir", "4c", 0.1539, 0.25, 0.5674], ["Si", "4c", 0.3036, 0.25, 0.888]], "relaxed_in": "r²SCAN", "starting_structure": "a measured one from the Crystallography Open Database"}, "ground_state": {"method": "r²SCAN", "program": "dft", "energy_above_hull_meV_per_atom": 0, "magnetic_order": "antiferromagnetic", "kind_of_order_is_decided_in_this_method": false}, "notes_on_the_results": {"notes": ["In 10²¹ V/m², Vzz comes out as +5.88 (asymmetry 0.19) at Yb. That isn't given as a value, since the f shell may be partly filled, and this calculation can't be relied on for which of its orbitals are filled.", "By Löwdin's projections in the DFT code, Ir's d orbitals hold 8.07 electrons, and dxy + dx²−y² − (dxz + dyz)/2 − dz² is −0.11, with z along the axis of Vzz. These counts move charge from anions to cations, so they compare only between sites with like neighbours, and to about 0.03 electron. A positive imbalance makes Vzz more positive, but uneven p orbitals, which aren't counted, often outweigh it.", "The gradient at Ir is less sure than the known error says.", "At Si, a coarser mesh of k-points may change the gradient by up to a quarter, or by 0.04 × 10²¹ V/m² where it is small.", "Where the asymmetry is near 1, Vzz's sign and axis say little.", "The remaining notes are on the crystal's structure and ground state.", "The magnetic order is undecided, since the lowest states are too close to rank with confidence. DFT often gives a metal weak moments that the real one lacks, so this one's may not be real.", "Spin–orbit coupling takes the ground state's density of states at the Fermi level from 1.54 to 2.13 per eV per atom. So large a change may come from a sharp peak, and is then unreliable.", "Spin–orbit coupling takes the ground state's largest spin moment from 0.38 to 0.26 μB."]}, "run_times": {"this_property": ["r²SCAN single point with electric field gradients (24 atoms, 490 k-points, spin-polarised): 9.9 min on 16 vCPUs (Intel Xeon).", "r²SCAN single point with electric field gradients on a coarser k-mesh as a check (24 atoms, 200 k-points, spin-polarised): 4.4 min on 16 vCPUs (Intel Xeon).", "r²SCAN single point (24 atoms, 216 k-points, spin-polarised): 5.3 min on 16 vCPUs (AMD EPYC).", "Together these used 5.2 vCPU-hours."]}}